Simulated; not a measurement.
{"formula": "La2IrSn4", "space_group": "Amm2", "property": "plasma frequency and Fermi velocity", "method": {"name": "r²SCAN", "program": "The DFT code and BoltzTraP2 26.3.1", "known_error": "In our tests on 28 metals, its plasma frequencies missed the measured ones by 13% in the median and were mostly too high, most of all in the magnets Fe and FeSn, at 1.7 and 2.6 times the measured."}, "notes": ["BoltzTraP2 interpolated the bands from 192 irreducible k-points. The sums over the Fermi surface are at 300 K, without spin–orbit coupling. The plasma frequency is Drude's, unscreened. All electrons are taken to have one mean free path λ, which isn't calculated. Correlations that make electrons heavier are left out."], "values": {"plasma_frequency_eV": 3.28, "rms_fermi_velocity_1e5_m_per_s": 4.71, "resistivity_times_mean_free_path_1e-16_ohm_m2": 23.0, "lowest_plasma_frequency_eV": 2.03, "highest_plasma_frequency_eV": 3.86, "resistivity_times_mean_free_path_along_best_axis_1e-16_ohm_m2": 16.7, "resistivity_times_mean_free_path_along_worst_axis_1e-16_ohm_m2": 59.5}, "structure": {"cell": {"a": 4.593, "b": 4.624, "c": 17.909}, "sites": [["La", "2a", 0, 0, 0], ["La", "2b", 0.5, 0, 0.2148], ["Ir", "2a", 0, 0, 0.7945], ["Sn", "2a", 0, 0, 0.367], ["Sn", "2a", 0, 0, 0.6506], ["Sn", "2b", 0.5, 0, 0.5475], ["Sn", "2b", 0.5, 0, 0.8664]], "relaxed_in": "r²SCAN", "starting_structure": "a calculated one from the Materials Project"}, "ground_state": {"method": "r²SCAN", "program": "dft", "energy_above_hull_meV_per_atom": 50, "magnetic_order": "none"}, "notes_on_the_results": {"notes": ["The plasma frequency is 3.86 eV along a, 3.65 along b and 2.03 along c, with a root mean square of 3.28. On their own k-mesh, these sums have 0.50 states per eV and atom at the Fermi level.", "The resistivity times λ is 16.7 × 10⁻¹⁶ Ω m² along a, 18.7 along b and 59.5 along c, with a harmonic mean of 23.0.", "The remaining notes are on the crystal's structure and ground state.", "The crystal lies 50 meV per atom above another structure of this formula, one built by analogy in space group Pnma."]}, "run_times": {"this_property": ["r²SCAN single point with band energies (7 atoms, 280 k-points, bands at 79 k-points): 33 s on 4 vCPUs (AMD EPYC).", "r²SCAN single point with band energies, 2 runs (7 atoms, 280 k-points): 17 s (bands at 192 k-points) and 25 s (bands at 320 k-points) on 16 vCPUs (AMD EPYC).", "BoltzTraP2, band interpolation and Boltzmann transport, 2 runs (7 atoms, 4 bands): 3 s (79 irreducible k-points) and 4 s (192 irreducible k-points) on 4 vCPUs (AMD EPYC).", "Together these used 14 vCPU-minutes."]}}